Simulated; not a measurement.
{"step": "Si–H + H′₂ → Si–H′ + HH′", "site": "a dangling bond on Si, backed by three Si", "place": "0.9 Å into the Si from interface 1, the upper (001) face of Si under Al₂O₃", "stack": "Al₂O₃ on Si(001)", "series": ["a molecule that takes the H off one passivated site (at H108, a dangling bond on Si, backed by three Si) in a stack of Al₂O₃ on Si(001), by the molecule", "the step X–H + H′₂ → X–H′ + HH′ (X is the site's own atom), at the dangling bonds in a stack of Al₂O₃ on Si(001)"], "model": "The clean cell has 255 atoms and is 10.9 × 10.9 Å in the plane. It repeats 17 Å of Si and 15 Å of amorphous Al₂O₃, with no vacuum. The cell is a periodic stack of 17 Å of Si(001), at its own r²SCAN lattice in the plane, and 15 Å of amorphous Al₂O₃, of about 3.2 g/cm³. The channel's two faces have 24 Si–O and 4 Si–H bonds, and 2 Si–Si between their own atoms. The film has just enough oxygen to close every shell. The learned potentials NEP89 and PET-MAD melted the film and cooled it over about 110 ps, with restraints that kept the faces' chosen bonds, the layers and a small dipole, and kept it from crystallising. It was chosen from several such quenches for a clean gap and a weak field in the channel, in r²SCAN. r²SCAN made and undid 12 defects in it, to let it settle, and relaxed its atoms and its period. A real interface has many local structures, and this is only one model. The disorder of so small a cell leaves a built-in field of about 0.7 V/nm in the film, in HSE06, which shifts its levels with depth.", "method": "Plane-wave PAW DFT in our DFT code, with waves that fade out about a cutoff of 510 eV and end at 561, the one k-point (¼, ¼, ¼) and 0.01 eV of Gaussian smearing. A model of springs sketched routes for this step, with its possible partners and the sides from which they meet. PET-MAD and another learned potential followed those, and proposed 2 routes. The meta-GGA r²SCAN took a single point at each one's top, and relaxed the ends of each, with all atoms free in a fixed lattice. It ran a climbing-image nudged elastic band of five inner images on 1 of them. That path dipped under an end, so it was run again from the dip. The screened hybrid HSE06 then relaxed that route's ends and band again. The values in the double range-separated hybrid HISS are single points on HSE06's structures. The values in r²SCAN+rVV10 and the GGA RPBE are single points on r²SCAN's structures. The periodic images of each stage's fitted dipole are removed by this study's own model of layered dielectrics. Every functional's start, top and end were solved with a search for lower electronic states. This is one step at one site of one model, and another mechanism can be lower. The energies have no vibrations, tunnelling or temperature.", "known_errors": "Against 10 measured activation energies of H₂'s reaction with dangling bonds and of the H's loss, with zero-point terms, HSE06 was 0.35 eV off on average (16% of their size). That missed our marks, but beat predicting no change between like cases. The others' mean misses were: HISS 0.36 eV (17%), r²SCAN 0.39 eV (18%). At the Si and Ge of a channel, its barriers counted from H₂ in the gas were on average 0.33 eV too low (21%), and its energies to free an H atom 0.48 eV too high (18%). Some of the measured barriers count from H₂ dissolved in the oxide, which could move that first error by 0.1 eV (6%) either way. Those are all in Si, SiGe, SiC or SiO₂, and no other material's, passivant's or step's energy was checked. In 162 cases drawn at random, a wider search from another seed found a top over 0.1 eV lower in r²SCAN for 11, by up to 1.05 eV (65% of its barrier). In 124 cases, VASP's r²SCAN barrier on the same structures differed by 0.01 eV on average (0.9%).", "notes": ["In HSE06 the path passes a well of at least 0.71 eV, so it is more than one step, and only one of its tops was climbed.", "In r²SCAN the path passes a well of at least 0.57 eV, so it is more than one step, and only one of its tops was climbed."], "conventions": "The reaction energy is the end's less the start's. Each is this route's own local minimum, with the reactants or the products side by side, and their lowest form can lie well under it. Atoms keep their numbers in the clean stack, but for added ones and the site's own H, which follow those, and z runs across the layers. Each near atom is given in one periodic image, so a bond may cross the cell's edge. An IAO charge is an atom's charge in our DFT code's intrinsic atomic orbitals.", "bonds_in_HSE06": {"broken": ["Si97–H256", "H257–H258"], "formed": ["Si97–H257", "H256–H258"]}, "barrier_eV": {"HSE06": 1.65, "HISS": 1.89, "r²SCAN": 1.63, "r²SCAN+rVV10": 1.61, "RPBE": 1.53}, "reverse_barrier_eV": {"HSE06": 1.65, "HISS": 1.89, "r²SCAN": 1.63, "r²SCAN+rVV10": 1.61, "RPBE": 1.53}, "reaction_energy_eV": {"HSE06": 0.0, "HISS": 0.0, "r²SCAN": 0.0, "r²SCAN+rVV10": 0.0, "RPBE": 0.0}, "eV over the neutral passivated site alone and H₂ in the gas": {"start": {"HSE06": 0.38, "HISS": 0.33, "r²SCAN": 0.31, "r²SCAN+rVV10": 0.2, "RPBE": 0.66}, "top": {"HSE06": 2.03, "HISS": 2.22, "r²SCAN": 1.94, "r²SCAN+rVV10": 1.81, "RPBE": 2.19}, "end": {"HSE06": 0.38, "HISS": 0.33, "r²SCAN": 0.31, "r²SCAN+rVV10": 0.2, "RPBE": 0.66}}, "agreement_of_the_functionals": {"spread_of_the_barrier": "0.36 eV, or 22% of HSE06's barrier", "all_give_the_reaction_energy_one_sign": true}, "paths": {"HSE06": {"distance_along_it_angstrom": [0.0, 1.27, 2.49, 3.78, 5.11, 6.67, 7.73], "uncorrected_energy_eV": [0.0, 0.77, 0.06, 0.19, 1.66, 0.0, 0.0], "lengths_angstrom": {"Si97–H256": [1.49, 1.78, 2.6, 2.64, 2.79, 2.85, 3.27], "Si97–H257": [2.85, 2.96, 2.97, 2.3, 1.64, 1.49, 1.49], "H256–H258": [2.66, 2.27, 1.96, 1.93, 1.0, 0.74, 0.75], "H257–H258": [0.75, 0.74, 0.75, 0.75, 1.14, 2.65, 2.18]}}, "r²SCAN": {"distance_along_it_angstrom": [0.0, 1.31, 2.43, 3.64, 4.94, 6.56, 7.61], "uncorrected_energy_eV": [0.0, 0.78, 0.21, 0.32, 1.64, 0.0, 0.0], "lengths_angstrom": {"Si97–H256": [1.49, 1.79, 2.57, 2.63, 2.78, 2.87, 3.29], "Si97–H257": [2.86, 2.98, 2.96, 2.32, 1.64, 1.49, 1.49], "H256–H258": [2.67, 2.22, 1.97, 1.93, 0.99, 0.74, 0.74], "H257–H258": [0.74, 0.74, 0.74, 0.75, 1.13, 2.66, 2.2]}}}, "hydrogen's_vibrations_in_r²SCAN": {"moving_atoms_with_all_others_held": ["H256", "H257", "H258"], "harmonic_modes_per_cm": {"start": [314, 329, 419, 482, 594, 660, 768, 2141, 4340], "top": ["1529i", 298, 695, 939, 1105, 1235, 1430, 1551, 1814], "end": [308, 328, 420, 481, 594, 659, 768, 2141, 4343]}, "zero_point_energy_to_add_eV": {"barrier": {"H": -0.061, "D": -0.043}, "reverse_barrier": {"H": -0.06, "D": -0.043}, "reaction_energy": {"H": 0.0, "D": 0.0}}}, "rates": {"about": "Estimates as (kT/h) exp(−barrier/kT), with any zero-point term above, and with no entropy or tunnelling. They are for atoms that already lie as at that end, so the supply of a reactant isn't in them. A barrier under 0.15 eV has none, nor has a path with no top between its ends, or an end that is held or that lies over a dip. The isotope ratio is from the harmonic partition functions of the modes above. An error of 0.1 eV is a factor of 18 at 125 °C, and of 6 at 400 °C.", "forward at 125 °C": {"log10_per_second": {"HSE06": -7.2, "HISS": -10.2, "r²SCAN": -6.9, "r²SCAN+rVV10": -6.7, "RPBE": -5.7}, "spread_in_decades": 4.5, "rate_over_that_with_D_for_every_moving_H": 2.9}, "forward at 400 °C": {"log10_per_second": {"HSE06": 1.3, "HISS": -0.5, "r²SCAN": 1.4, "r²SCAN+rVV10": 1.5, "RPBE": 2.1}, "spread_in_decades": 2.6, "rate_over_that_with_D_for_every_moving_H": 2.4}, "reverse at 125 °C": {"log10_per_second": {"HSE06": -7.2, "HISS": -10.2, "r²SCAN": -7.0, "r²SCAN+rVV10": -6.7, "RPBE": -5.7}, "spread_in_decades": 4.5, "rate_over_that_with_D_for_every_moving_H": 2.9}, "reverse at 400 °C": {"log10_per_second": {"HSE06": 1.2, "HISS": -0.6, "r²SCAN": 1.4, "r²SCAN+rVV10": 1.5, "RPBE": 2.1}, "spread_in_decades": 2.7, "rate_over_that_with_D_for_every_moving_H": 2.4}}, "electrons_in_HSE06": {"gap of Si, eV": 1.13, "start": {"iao_charges": {"H256": -0.07, "H257": 0.01, "H258": 0.0, "Si97": 0.08}}, "top": {"iao_charges": {"H256": 0.23, "H257": 0.05, "H258": -0.16, "Si97": -0.14}, "localised orbitals over the valence edge of Si": [{"eV": -0.53, "spin": "both", "filling": 1.0, "largest_shares": {"H258": 0.13, "Si97": 0.11, "H257": 0.09, "O216": 0.05}}]}, "end": {"iao_charges": {"H256": 0.0, "H257": -0.07, "H258": 0.01, "Si97": 0.08}}}, "ends_in_HSE06": {"start": [{"atom": "H256", "bonds_angstrom": {"Si97": 1.492}}, {"atom": "H257", "bonds_angstrom": {"H258": 0.745}}, {"atom": "H258", "bonds_angstrom": {"H257": 0.745}}, {"atom": "Si97", "bonds_angstrom": {"H256": 1.492, "Si94": 2.311, "Si91": 2.317, "Si98": 2.376}, "bond_angles_degrees": [101.2, 106.1, 106.6, 107.5, 111.6, 121.8]}], "end": [{"atom": "H256", "bonds_angstrom": {"H258": 0.746}}, {"atom": "H257", "bonds_angstrom": {"Si97": 1.492}}, {"atom": "H258", "bonds_angstrom": {"H256": 0.746}}, {"atom": "Si97", "bonds_angstrom": {"H257": 1.492, "Si94": 2.311, "Si91": 2.317, "Si98": 2.376}, "bond_angles_degrees": [101.1, 106.2, 106.6, 107.6, 111.6, 121.8]}]}, "near_atoms_in_HSE06_angstrom": {"start": {"H258": [-0.18, -0.81, -0.22], "H256": [0.39, 1.79, -0.1], "H257": [0.44, -0.41, -0.12], "O216": [1.72, 0.59, 1.41], "O115": [-2.3, -0.71, 0.5], "Si97": [0.69, 2.05, -1.53], "Al214": [1.05, -0.67, 2.45], "Al249": [-2.07, 0.17, 2.03], "O139": [-0.53, 0.16, 2.88], "Si91": [1.65, 0.21, -2.56], "O105": [1.84, -2.5, -0.81], "Al127": [1.82, 2.3, 1.37], "O213": [-0.01, -2.26, 2.2], "Si104": [-2.78, -1.37, -0.88], "O245": [-1.92, 2.03, 1.68], "Si100": [2.9, -1.34, -1.33], "Si96": [-1.1, -2.51, -2.21], "Si99": [0.72, -3.66, -1.17], "O205": [0.54, 3.48, 1.76], "Si94": [-1.19, 3.08, -2.4], "Al169": [-0.87, 3.03, 2.71], "O109": [2.37, 3.8, 0.3], "Si98": [2.36, 3.73, -1.36]}, "top, those over 0.1 Å from the start": {"H258": [0.0, 0.0, 0.0], "H256": [0.76, 0.21, 0.61], "H257": [0.2, 1.09, -0.28], "O216": [1.59, 0.57, 1.42], "Al214": [1.01, -0.75, 2.55], "Al127": [1.79, 2.33, 1.25]}, "end, those over 0.1 Å from the start": {"H258": [0.44, -0.4, -0.11], "H256": [-0.17, -0.81, -0.22], "H257": [0.4, 1.79, -0.1]}}, "run_times": ["r²SCAN relaxation in our DFT code (255 atoms): 63 s on 16 vCPUs (AMD EPYC).", "r²SCAN single point with a search for lower states in our DFT code, 2 runs (255 to 257 atoms): 123 to 160 s each on 16 vCPUs (AMD EPYC, Intel Xeon 6975P-C).", "sketches of the reaction's routes from a model of springs: 5 s on 2 vCPUs (Intel Xeon).", "searches for saddles and their ends with a learned potential, and not DFT (257 atoms): 73 s on one shared H100.", "r²SCAN single point in our DFT code, 2 runs (257 atoms): 52 to 101 s each on 16 vCPUs (AMD EPYC, Intel Xeon).", "r²SCAN relaxation of a reaction's end in our DFT code, 5 runs (257 atoms): 108 to 308 s each on 16 vCPUs (AMD EPYC, Intel Xeon).", "search of the reaction's routes with the learned potential PET-MAD (257 atoms): 1,120 s on 16 vCPUs (AMD EPYC).", "r²SCAN elastic band in our DFT code (257 atoms): 2,545 s on 16 vCPUs (Intel Xeon).", "r²SCAN relaxation of a reaction's end in our DFT code (257 atoms): 13 s on one H100.", "r²SCAN elastic band in our DFT code (257 atoms): 61 s on one H100.", "r²SCAN single point with a search for lower states in our DFT code, 2 runs (257 atoms): 11 to 12 s each on one H100.", "HSE06 relaxation in our DFT code (255 atoms): 289 s on 16 vCPUs (AMD EPYC).", "HSE06 single point with a search for lower states in our DFT code (255 atoms): 433 s on 32 vCPUs (AMD EPYC).", "HSE06 relaxation of a reaction's end in our DFT code, 2 runs (257 atoms): 15 to 16 s each on one H100.", "HSE06 elastic band in our DFT code (257 atoms): 121 s on one H100.", "HSE06 single point with a search for lower states in our DFT code, 3 runs (257 atoms): 32 s each on one H100.", "HISS single point with a search for lower states in our DFT code, 3 runs (257 atoms): 47 to 49 s each on one H100.", "HISS single point with a search for lower states in our DFT code (255 atoms): 512 s on 32 vCPUs (AMD EPYC).", "RPBE single point with a search for lower states in our DFT code, 3 runs (257 atoms): 9 to 10 s each on one H100.", "RPBE single point with a search for lower states in our DFT code (255 atoms): 220 s on 16 vCPUs (Intel Xeon).", "r²SCAN+rVV10 single point with a search for lower states in our DFT code, 2 runs (257 atoms): 11 s each on one H100.", "r²SCAN+rVV10 single point with a search for lower states in our DFT code, 2 runs (255 to 257 atoms): 202 to 236 s each on 16 vCPUs (Intel Xeon).", "r²SCAN displacements of hydrogen in our DFT code, 3 runs (257 atoms): 435 to 716 s each on 16 vCPUs (AMD EPYC)."]}